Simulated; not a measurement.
{"formula": "Ti2MoAl3", "space_group": "Cmmm", "property": "relaxed structure and formation energy", "method": {"name": "r²SCAN", "program": "dft", "known_error": "On alloys and other crystals with few anions or none in our tests, it missed measured formation enthalpies by 0.05 eV per atom and volumes by 1.5% on average. Its competing phases and elements may have used any of our builds. Put on one zero, their energies agreed within 0.13 meV per atom in nine of ten, but about one magnetic run in fifty ended in another state."}, "notes": ["A learned potential took the relaxation's first steps, and DFT finished it. No distortion of lower symmetry was looked for, except any that an order of spins or orbitals brings, so the crystal may be unstable against one.", "The hull is built from a list of measured and predicted phases of these elements, in the same method. Most of those were relaxed by a learned potential and then loosely by DFT, which in a few left the potential's cell as it was.", "In our tests the cohesive energies of 22 transition metals missed by 0.4 eV per atom on average, and a compound carries its elements' errors in proportion.", "The states at the Fermi level are averaged over about 0.1 eV.", "A label such as Al1 counts that element's sites, in the structure's order.", "The formation energy is relative to ω-Ti (lower in r²SCAN than its usual form), bcc Mo and fcc Al.", "Our list of phases has no other structure of this formula, so none was compared."], "caution": "Some of these results are doubtful; see the notes after them.", "structure": {"cell": {"a": 4.051, "b": 11.006, "c": 4.201}, "sites": [["Ti", "4i", 0, 0.3384, 0], ["Mo", "2a", 0, 0, 0], ["Al", "2c", 0.5, 0, 0.5], ["Al", "4j", 0, 0.1645, 0.5]], "relaxed_in": "r²SCAN", "before_relaxation": {"source": "a calculated one from the Alexandria database", "space_group": "Cmmm", "cell": {"a": 4.059, "b": 11.047, "c": 4.214}, "sites": [["Ti", "4i", 0, 0.3384, 0], ["Mo", "2a", 0, 0, 0], ["Al", "2c", 0.5, 0, 0.5], ["Al", "4j", 0, 0.1648, 0.5]]}}, "values": {"formation_energy_eV_per_atom": -0.386, "energy_above_hull_meV_per_atom": 35, "cohesive_energy_eV_per_atom": 4.68, "band_gap_eV": 0.0, "states_at_fermi_level_per_eV_per_atom": 0.57, "unenhanced_sommerfeld_coefficient_mJ_per_K2_per_mol_of_atoms": 1.35, "density_g_per_cm3": 4.83, "volume_Å3_per_atom": 15.61, "magnetic_order": "ferrimagnetic", "kind_of_order_is_decided_in_this_method": false, "net_moment_μB_per_formula_unit": 0.27, "dimensions_of_bonding": 3, "is_polar": false, "nearest_neighbours_Å": {"Ti–Mo": 2.7, "Al–Al": 2.72}, "neighbours": {"Ti": "2 Mo at 2.70 Å, 8 Al (2 at 2.75, 2 at 2.84 and 4 at 2.92 Å) and 2 Ti at 2.81 Å [cuboctahedron]", "Mo": "4 Ti at 2.70 Å and 8 Al (4 at 2.77 and 4 at 2.92 Å) [cuboctahedron]", "Al1": "4 Al at 2.72 Å, 4 Ti at 2.75 Å and 4 Mo at 2.92 Å [cuboctahedron]", "Al2": "4 Al (2 at 2.72 and 2 at 2.77 Å), 2 Mo at 2.77 Å and 6 Ti (2 at 2.84 and 4 at 2.92 Å) [cuboctahedron]"}, "lowest_mixture_of_other_formulas": [{"formula": "TiAl2", "space_group": "I4_1/amd", "share_of_atoms": 0.538, "formation_energy_eV_per_atom": -0.471, "structure_is_from": "the Materials Project"}, {"formula": "Ti3MoAl2", "space_group": "P-3m1", "share_of_atoms": 0.308, "formation_energy_eV_per_atom": -0.417, "structure_is_from": "our own calculations"}, {"formula": "Mo3Al", "space_group": "Pm-3n", "share_of_atoms": 0.154, "formation_energy_eV_per_atom": -0.257, "structure_is_from": "the Materials Project"}], "energy_above_that_mixture_meV_per_atom": 35}, "notes_on_the_results": {"notes": ["Another order lies about as low in the rougher runs, and the net moment is small, so the kind of order isn't decided.", "DFT often gives a metal weak moments that the real one lacks, so this one's may not be real."]}, "run_times": {"relaxation_and_ground_state": ["The learned potential PET-MAD, first guess at the structure, which DFT may not use (6 atoms): 12 s on 4 vCPUs (AMD EPYC).", "r²SCAN single point, 13 runs: from 7 s (6 atoms, 420 k-points, light settings) to 26 s (6 atoms, 900 k-points, spin-polarised) on 4 vCPUs (AMD EPYC), summing to 2.9 min.", "r²SCAN single point, 8 runs (12 atoms, spin-polarised, light settings): from 6 s (288 k-points) to 13 s (270 k-points) on 16 vCPUs (AMD EPYC), summing to 79 s.", "r²SCAN relaxation, 3 runs (6 atoms): from 15 s (900 k-points, 5 steps) to 18 s (400 k-points, spin-polarised, 7 steps) on 16 vCPUs (AMD EPYC), summing to 49 s.", "r²SCAN single point with band energies (6 atoms, 900 k-points, bands at 369 k-points, spin-polarised): 12 s on 16 vCPUs (AMD EPYC).", "Together these used 50 vCPU-minutes."]}}